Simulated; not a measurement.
{"property": "segregation of a dopant, solute or vacancy to a planar fault", "host": "Ag", "host_structure": "fcc", "fault": "intrinsic stacking fault on (1 1 1)", "guest": "Pt on a site of Ag", "series": ["Guests on sites of Ag at the intrinsic stacking fault on (1 1 1) in fcc Ag"], "definition": "A segregation energy is that of the cell with the guest at a site, less that with it at the reference, 13.1 Å from the fault's middle. A negative one means that the fault binds the guest.", "method": "r²SCAN in VASP 6.6.1, with plane waves and PAW, in a fixed periodic cell of 132 sites, in which the faults lie 26 Å apart and the guest 10.1 Å from its images. The learned potential PET-MAD, which knows no charge, relaxed 15 starts, with the guest or its neighbours pushed off each site. r²SCAN relaxed every atom, from each ideal site, with no shake to break a start's symmetry. It took the PAW files Ag and Pt, and our own optimiser moved the atoms. Any Bader charges are critic2's, on VASP's grid, and any moments are within the PAW spheres. The plane waves had a cutoff of 350 eV, with Gaussian smearing of 0.2 eV, and energies are taken to zero width. It was relaxed on 4×4×1 k-points, and its energy is on 6×6×2. Each final structure was run with and without spin, on the coarser mesh, and the lower state kept. PBEsol and RPBE repeated the main sites as single points on r²SCAN's structures, at 350 and 350 eV. The structures were scaled by 0.987 for PBEsol and 1.026 for RPBE, which brings the pure host to that functional's own volume. There is no spin–orbit coupling, and no vibration or temperature. Neighbours are listed out to 3.54 Å, or to 1.22 times the nearest one's distance if that is more. The clean fault's and the perfect crystal's values are from smaller cells, with their own meshes and cutoffs.", "known_errors": "No segregation energy has been checked directly. The changes that they imply in an intrinsic fault's energy missed their check against four measured alloys of Cu and Ag, with 5 to 10% of solute: all fell, as measured, but the median error was 75% (8 mJ/m²), and the three of Cu fell too far. Wider or longer cells, or denser k-meshes, moved the energies of ten substitutional solutes in nonmagnetic elemental metals by 0.005 eV (5%) on average, and at most by 0.02. Larger cells weren't tried in compounds. A search with three times the starts and no symmetry changed one of 13 cases drawn at random, none of them an interstitial, by over 0.01 eV. That was Ni in TiN, by 0.06, which can leave its site in several directions. A metal's expansion is an estimate, corrected by the finer mesh's stress and a guessed stiffness, and can differ by 0.05 Å from its relaxed structure's. Any checks and tests that are quoted were made in another program, our DFT code, on like cells. On six nonmagnetic solutes in metals, the two programs' segregation energies differed on average by 0.005 eV (6%) in r²SCAN, and 0.006 (9%) in PBEsol and RPBE.", "segregation_energy_on_the_site_nearest_the_fault's_middle_eV": {"r2SCAN": 0.025, "PBEsol": 0.033, "RPBE": 0.019}, "agreement": "The methods agree on the sign. They span 0.014, or 55% of their mean size.", "lowest_site_near_the_fault": {"height_ang": -5.94, "segregation_energy_eV": {"r2SCAN": -0.001, "PBEsol": -0.001, "RPBE": -0.001}}, "sites": [{"height_ang": -1.19, "segregation_energy_eV": {"r2SCAN": 0.025, "PBEsol": 0.033, "RPBE": 0.019}, "r2SCAN": {"without_the_guest": {"stacking": "hexagonal", "neighbours_ang": "9 Ag at 2.905, 3 Ag at 2.912"}, "neighbours_ang": "9 Ag at 2.882, 3 Ag at 2.890", "move_off_the_site_ang": 0.0, "bader_charge_e": -0.5, "segregation_on_the_coarser_mesh_eV": 0.027}}, {"height_ang": -3.57, "segregation_energy_eV": {"r2SCAN": 0.008, "PBEsol": 0.01, "RPBE": 0.007}, "r2SCAN": {"without_the_guest": {"stacking": "cubic", "neighbours_ang": "12 Ag at 2.905"}, "neighbours_ang": "3 Ag at 2.877, 9 Ag at 2.884", "move_off_the_site_ang": 0.0, "bader_charge_e": -0.5, "segregation_on_the_coarser_mesh_eV": 0.012}}, {"height_ang": -5.94, "segregation_energy_eV": {"r2SCAN": -0.001, "PBEsol": -0.001, "RPBE": -0.001}, "r2SCAN": {"without_the_guest": {"stacking": "cubic", "neighbours_ang": "12 Ag at 2.904"}, "neighbours_ang": "6 Ag at 2.879, 6 Ag at 2.884", "move_off_the_site_ang": 0.0, "bader_charge_e": -0.5, "segregation_on_the_coarser_mesh_eV": 0.001}}, {"height_ang": -10.68, "segregation_energy_eV": {"r2SCAN": -0.001}, "r2SCAN": {"without_the_guest": {"stacking": "cubic", "neighbours_ang": "12 Ag at 2.904"}, "neighbours_ang": "6 Ag at 2.878, 6 Ag at 2.884", "move_off_the_site_ang": 0.0, "bader_charge_e": -0.5, "segregation_on_the_coarser_mesh_eV": 0.0}}, {"height_ang": -13.05, "role": "the reference", "stands_at_eV": 0.0, "r2SCAN": {"without_the_guest": {"stacking": "cubic", "neighbours_ang": "12 Ag at 2.904"}, "neighbours_ang": "6 Ag at 2.878, 6 Ag at 2.885", "move_off_the_site_ang": 0.0, "bader_charge_e": -0.5}}], "change_in_the_fault's_energy_for_each_percent_of_those_sites_mJ_per_m2": {"about": "It's an estimate for dilute guests spread at random, with no segregation. One part sums the energies on the 6 atomic planes of Ag nearest the fault, and is uncertain by about 0.7, from the reference alone. The other is from the clean fault's energies in our DFT code under biaxial strains of ±2%, as each per cent changes the lattice by −0.054%, taken as alike along all axes.", "r2SCAN": 1.3, "its_parts": {"from_the_sites": 1.4, "from_the_lattice": -0.1}}, "relaxation_volume_at_the_reference_from_the_cell's_pressure_r2SCAN_ang3": -2.8, "clean_fault_r2SCAN": {"energy_mJ_per_m2": 19.3, "expansion_along_the_normal_ang": 0.02, "volume_for_each_site_ang3": 17.33}, "perfect_crystal_r2SCAN": {"space_group": "Fm-3m (225)", "unstrained_cell_to_which_the_indices_refer": {"a_ang": 4.106, "b_ang": 4.106, "c_ang": 4.106, "alpha": 90.0, "beta": 90.0, "gamma": 90.0}, "bulk_modulus_at_fixed_shape_and_sites_GPa": 103}, "structures_r2SCAN": {"about": "The atoms are those nearest the guest, in Å from it, with z along the fault's normal.", "cell_ang": [[8.711, -5.029, 0.0], [0.0, 10.058, 0.0], [0.0, 0.0, 26.105]], "at_a_height_of_-1.19_ang": ["Pt 0.000 0.000 0.000", "Ag 1.441 0.832 -2.352", "Ag 0.000 -1.664 -2.352", "Ag -1.441 0.832 -2.352", "Ag 1.439 2.498 0.005", "Ag 2.883 -0.003 0.005", "Ag -1.444 -2.496 0.005", "Ag 1.444 -2.496 0.005", "Ag -2.883 -0.003 0.005", "Ag -1.439 2.498 0.005", "Ag 1.438 0.830 2.365", "Ag 0.000 -1.661 2.365", "Ag -1.438 0.830 2.365", "Ag -2.912 -1.681 -2.373", "Ag 2.912 -1.681 -2.373", "Ag 0.000 3.363 -2.373", "Ag -2.912 -1.681 2.386", "Ag 2.912 -1.681 2.386", "Ag 0.000 3.363 2.386", "Ag 0.000 0.000 4.754", "Ag 2.897 3.351 -2.366", "Ag 4.351 0.834 -2.366", "Ag -1.453 -4.185 -2.366", "Ag 1.453 -4.185 -2.366", "Ag -4.351 0.834 -2.366", "Ag -2.897 3.351 -2.366", "Ag -1.452 -0.838 -4.735", "Ag 0.000 1.677 -4.735", "Ag 1.452 -0.838 -4.735", "Ag 2.898 3.350 2.380"], "at_the_reference": ["Pt 0.000 0.000 0.000", "Ag 1.441 0.832 -2.349", "Ag -1.441 -0.832 2.349", "Ag 1.441 -0.832 2.349", "Ag 0.000 -1.664 -2.349", "Ag 0.000 1.664 2.349", "Ag -1.441 0.832 -2.349", "Ag 1.443 2.499 0.000", "Ag 2.885 0.000 0.000", "Ag -1.443 -2.499 0.000", "Ag 1.443 -2.499 0.000", "Ag -2.885 0.000 0.000", "Ag -1.443 2.499 0.000", "Ag 2.912 1.681 2.371", "Ag -2.912 -1.681 -2.371", "Ag 0.000 -3.363 2.371", "Ag 2.912 -1.681 -2.371", "Ag -2.912 1.681 2.371", "Ag 0.000 3.363 -2.371", "Ag 1.452 0.838 4.730", "Ag -1.452 -0.838 -4.730", "Ag 0.000 -1.677 4.730", "Ag 1.452 -0.838 -4.730", "Ag -1.452 0.838 4.730", "Ag 0.000 1.677 -4.730", "Ag -4.351 -0.833 2.365", "Ag 2.897 3.351 -2.365", "Ag -2.897 -3.351 2.365", "Ag 4.351 0.833 -2.365", "Ag -1.454 -4.184 -2.365"]}, "run_times": ["r²SCAN relaxation of the perfect crystal, in VASP (1 atoms): 360 s on 16 vCPUs (AMD EPYC).", "r²SCAN relaxation of a fault, with single points of it and of the perfect crystal, in VASP (11 atoms): 1,872 s on 32 vCPUs (AMD EPYC).", "a search of a guest's sites and forms on the learned potential PET-MAD (132 atoms): 51 s on 16 vCPUs (AMD EPYC).", "r²SCAN runs of the wide cell without a guest, in VASP, 2 runs (132 atoms): 2,166 to 11,358 s each on 32 vCPUs (Intel Xeon).", "r²SCAN relaxation and single point of a guest at one site, in VASP, 5 runs (132 atoms): 4,632 to 12,769 s each on 32 vCPUs (AMD EPYC, Intel Xeon).", "PBEsol search for the perfect crystal's volume, in VASP (1 atoms): 79 s on 16 vCPUs (AMD EPYC).", "PBEsol single points on r²SCAN's structures, in VASP, 4 runs (132 atoms): 2,800 to 3,236 s each on 32 vCPUs (AMD EPYC).", "RPBE search for the perfect crystal's volume, in VASP (1 atoms): 108 s on 16 vCPUs (AMD EPYC).", "RPBE single points on r²SCAN's structures, in VASP, 4 runs (132 atoms): 3,189 to 4,039 s each on 32 vCPUs (AMD EPYC)."]}